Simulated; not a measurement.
{"formula": "Co4Zn3", "space_group": "I4/mmm", "property": "orbital make-up of the electronic states", "method": {"name": "r²SCAN, with Löwdin's projections of the states", "program": "our DFT code", "known_error": "In our tests on 61 crystals, our DFT code and VASP agreed within 0.05 eV on a centre and 1 point on a share nine times in ten, but another choice of orbitals often changes a share by 10 to 60% of itself, and typically moves a centre by 0.1 eV, or by 0.3 for an early metal's d and 0.7 for a metal's p."}, "notes": ["Our DFT code projects the states on free atoms' orbitals, made orthogonal by Löwdin's method, and our own script averages over energy, so counts and shares are approximate.", "A shell's centre is the mean energy of the middle 80% of its filled states, over all its element's atoms, and its marks are the means around their 10% and 90% points. Its count includes its share of the bonds, so a formally empty shell has one too.", "In our tests against measurement (in arXiv:1505.05245 and arXiv:2007.11150), r²SCAN put the d states of Zn and Cd 1.6 to 3.2 eV too high.", "Energies are from the Fermi level, and states are counted down to −12 eV, or −17 for Zn 3d. A shell may have gaps between its marks, so its centre is a mean and needn't be a level. Weight in a distant band can pull a mark far out, and the centre too.", "Densities of states are of both spins, and are converged to about 5%, except beside narrow peaks and in dips. Those at the Fermi level are averaged over about 0.1 eV, so beside a steep edge they take in its tail.", "The rest of the states lies in shells that aren't named, such as most elements' outer s, or in no orbital, as between the atoms. Most metals' empty p shells aren't projected on, so their neighbours' counts and shares take in part of that weight.", "The remaining notes are on the crystal's structure and ground state.", "r²SCAN puts the magnetic metals Cr, Fe and Co too low in energy beside many of their compounds, so one that has been made can seem unstable, most of all where that element is among its competing phases.", "r²SCAN can give a metal moments that are too large, or that the real one lacks, and can choose the wrong order."], "values": {"filled_shells": {"Co 3d": {"electrons_per_atom": 7.9, "centre_eV": -2.61, "lower_mark_eV": -4.6, "upper_mark_eV": -0.8}, "Zn 3d": {"electrons_per_atom": 10.0, "centre_eV": -7.78, "lower_mark_eV": -8.4, "upper_mark_eV": -7.1}}, "states_at_the_fermi_level_per_eV_per_atom": 0.5, "mean_states_per_eV_per_atom_in_ranges_from_the_fermi_level": {"−1.5 to 0 eV": 0.91, "−0.3 to 0 eV": 0.51, "0 to 0.3 eV": 0.51, "0 to 1.5 eV": 0.73}, "shares_at_the_fermi_level_percent": {"Co 3d": 72, "Zn 3d": 1, "the rest": 27}, "states_at_the_fermi_level_per_eV_per_atom_of_its_element": {"Co 3d": 0.63, "Zn 3d": 0.01}}, "structure": {"cell": {"a": 2.627, "c": 24.105}, "sites": [["Co", "4e", 0, 0, 0.1358], ["Co", "4e", 0, 0, 0.4268], ["Zn", "2a", 0, 0, 0], ["Zn", "4e", 0, 0, 0.2912]], "relaxed_in": "r²SCAN", "starting_structure": "a calculated one from the Alexandria database"}, "ground_state": {"method": "r²SCAN", "program": "our DFT code", "energy_above_hull_meV_per_atom": 58, "magnetic_order": "ferromagnetic"}, "notes_on_the_results": {"notes": ["Within 1.5 eV of the Fermi level the density of states, per eV and atom and averaged over about 0.1 eV, is highest (1.50) at −1.20 eV. Within 1.5 eV of the Fermi level it is lowest (0.41) at +0.35 eV."]}, "run_times": {"this_property": ["Our DFT code, r²SCAN single point with density of states (7 atoms, 14×14×14 k-mesh, 25×25×25 k-mesh for the density of states, spin-polarised): 70 s on 16 vCPUs (AMD EPYC)."]}}